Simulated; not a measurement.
{"formula": "Cs2ThIBr5", "space_group": "I4mm", "property": "electric field gradients and quadrupole couplings", "method": {"name": "r²SCAN+rVV10", "program": "dft", "known_error": "In our tests on 74 crystals, 83 quadrupole couplings of various elements lay typically 10% from the measured ones, and within 25% four times in five, though small ones can be far off."}, "notes": ["The gradients are for atoms at rest. Vzz is the tensor's principal value of largest size. A coupling is the size of eQVzz/h, for the isotope's tabulated quadrupole moment Q (Stone, IAEA, INDC(NDS)-0833, 2021). A site's number counts its element's sites in the structure's order.", "Spin–orbit coupling is left out, which can move the gradients at and beside Th and I. In our tests it moved some heavy elements' by next to nothing, and Bi's in Bi₂Se₃ by over half.", "We haven't compared a gradient at Th with measurement, so the known error doesn't cover it.", "The remaining notes are on the crystal's structure and ground state.", "The gap of a halide in r²SCAN+rVV10 is typically 25 to 35% too narrow, by our tests.", "With spin–orbit coupling a gap in r²SCAN+rVV10 is usually too narrow, so it needn't be nearer the real one than the gap without."], "structure": {"cell": {"a": 7.937, "c": 11.389}, "sites": [["Cs", "4b", 0, 0.5, 0], ["Th", "2a", 0, 0, 0.2481], ["I", "2a", 0, 0, 0.5178], ["Br", "2a", 0, 0, -0.0007], ["Br", "8c", 0.2518, 0.2518, 0.2543]], "relaxed_in": "r²SCAN+rVV10", "starting_structure": "a calculated one from the Alexandria database"}, "values": {"sites": {"Cs": {"Vzz_1e21_V_per_m2": -1.56, "asymmetry": 0.08, "isotope": "133Cs", "quadrupole_coupling_size_MHz": 0.13, "highest_NQR_line_MHz": 0.028}, "Th": {"Vzz_1e21_V_per_m2": 6.91, "asymmetry": 0.0, "isotope": "229Th", "quadrupole_coupling_size_MHz": 520, "highest_NQR_line_MHz": 156}, "I": {"Vzz_1e21_V_per_m2": 5.52, "asymmetry": 0.0, "isotope": "127I", "quadrupole_coupling_size_MHz": 91.9, "highest_NQR_line_MHz": 27.6}, "Br1": {"Vzz_1e21_V_per_m2": 2.33, "asymmetry": 0.0, "Vzz_axis": "along c (towards a neighbouring Th)", "isotope": "79Br", "quadrupole_coupling_size_MHz": 17.4, "highest_NQR_line_MHz": 8.68}, "Br2": {"Vzz_1e21_V_per_m2": 2.23, "asymmetry": 0.16, "Vzz_axis": "towards a neighbouring Th", "isotope": "79Br", "quadrupole_coupling_size_MHz": 16.6, "highest_NQR_line_MHz": 8.35}}}, "ground_state": {"method": "r²SCAN+rVV10", "program": "dft", "energy_above_hull_meV_per_atom": 8, "magnetic_order": "none"}, "notes_on_the_results": {"notes": ["By Löwdin's projections, Br1's p orbital along the axis of Vzz holds 1.73 electrons, and the two across it 1.80 each on average; Br2's p orbital along the axis of Vzz holds 1.73 electrons, and the two across it 1.80 each on average. These counts move charge from anions to cations, so they compare only between sites with like neighbours, and to about 0.03 electron. In our tests an imbalance of under 0.2 electron followed the gradient poorly."]}, "run_times": {"this_property": ["r²SCAN+rVV10 single point with electric field gradients (9 atoms, 5×5×5 k-mesh): 16 s on 4 vCPUs (AMD EPYC).", "r²SCAN+rVV10 single point (9 atoms, 5×5×5 k-mesh): 38 s on 4 vCPUs (Intel Xeon).", "Together these used 3.6 vCPU-minutes."]}}